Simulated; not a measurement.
{"formula": "Hf5Mn4Pt", "space_group": "P4/mmm", "property": "plasma frequency and Fermi velocity", "method": {"name": "r²SCAN", "program": "The DFT code and BoltzTraP2 26.3.1", "known_error": "In our tests on 28 metals, its plasma frequencies missed the measured ones by 13% in the median and were mostly too high, most of all in the magnets Fe and FeSn, at 1.7 and 2.6 times the measured."}, "notes": ["BoltzTraP2 interpolated the bands from 304 irreducible k-points. The sums over the Fermi surface are at 300 K, without spin–orbit coupling. The plasma frequency is Drude's, unscreened. All electrons are taken to have one mean free path λ, which isn't calculated. Correlations that make electrons heavier are left out.", "These are the figures of the magnetic order that is given, and can change much with that order.", "The remaining notes are on the crystal's structure and ground state.", "r²SCAN can give a metal moments that are too large, or that the real one lacks, and can choose the wrong order.", "r²SCAN's large moments on Mn made several metals' volumes over 5% too large in our tests."], "caution": "The crystal's structure or ground state is in some doubt; see the notes after the results.", "structure": {"cell": {"a": 3.217, "c": 16.189}, "sites": [["Hf", "1a", 0, 0, 0], ["Hf", "2g", 0, 0, 0.208], ["Hf", "2g", 0, 0, 0.3948], ["Mn", "2h", 0.5, 0.5, 0.1026], ["Mn", "2h", 0.5, 0.5, 0.304], ["Pt", "1d", 0.5, 0.5, 0.5]], "relaxed_in": "r²SCAN", "starting_structure": "a calculated one from the Alexandria database"}, "values": {"plasma_frequency_eV": 3.28, "rms_fermi_velocity_1e5_m_per_s": 2.99, "resistivity_times_mean_free_path_1e-16_ohm_m2": 15.4, "lowest_plasma_frequency_eV": 1.48, "highest_plasma_frequency_eV": 3.88, "resistivity_times_mean_free_path_along_best_axis_1e-16_ohm_m2": 11.2, "resistivity_times_mean_free_path_along_worst_axis_1e-16_ohm_m2": 62.1}, "ground_state": {"method": "r²SCAN", "program": "dft", "energy_above_hull_meV_per_atom": 122, "magnetic_order": "antiferromagnetic"}, "notes_on_the_results": {"notes": ["The plasma frequency is 3.88 eV in the ab plane and 1.48 along c, with a root mean square of 3.28. On their own k-mesh, these sums have 0.77 states per eV and atom at the Fermi level.", "The resistivity times λ is 11.2 × 10⁻¹⁶ Ω m² in the ab plane and 62.1 along c, with a harmonic mean of 15.4.", "The remaining notes are on the crystal's structure and ground state.", "Against the structure on which the magnetic orders were first compared, the lowest one's relaxation strains the crystal by up to 1.9% and shifts atoms by up to 0.11 Å."]}, "run_times": {"this_property": ["r²SCAN single point with band energies, 5 runs (10 atoms, 512 k-points, spin-polarised): from 32 s (bands at 56 k-points) to 2.1 min (bands at 320 k-points) on 16 vCPUs, summing to 6.9 min.", "BoltzTraP2, band interpolation and Boltzmann transport, 3 runs (10 atoms, 22 bands): from 4 s (56 irreducible k-points) to 8 s (304 irreducible k-points) on 4 vCPUs (AMD EPYC), summing to 16 s.", "Together these used 1.8 vCPU-hours."]}}